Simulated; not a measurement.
{"formula": "Sc4MgAgAl2", "space_group": "R-3m", "property": "plasma frequency and Fermi velocity", "method": {"name": "r²SCAN", "program": "The DFT code and BoltzTraP2 26.3.1", "known_error": "In our tests on 28 metals, its plasma frequencies missed the measured ones by 13% in the median and were mostly too high, most of all in the magnets Fe and FeSn, at 1.7 and 2.6 times the measured."}, "notes": ["BoltzTraP2 interpolated the bands from 144 irreducible k-points. The sums over the Fermi surface are at 300 K, without spin–orbit coupling. The plasma frequency is Drude's, unscreened. All electrons are taken to have one mean free path λ, which isn't calculated. Correlations that make electrons heavier are left out."], "structure": {"cell": {"a": 4.863, "c": 23.875}, "sites": [["Sc", "6c", 0, 0, 0.1283], ["Sc", "6c", 0, 0, 0.3788], ["Mg", "3a", 0, 0, 0], ["Ag", "3b", 0, 0, 0.5], ["Al", "6c", 0, 0, 0.2542]], "relaxed_in": "r²SCAN", "starting_structure": "a calculated one from the Alexandria database"}, "values": {"plasma_frequency_eV": 2.81, "rms_fermi_velocity_1e5_m_per_s": 2.84, "resistivity_times_mean_free_path_1e-16_ohm_m2": 19.2}, "ground_state": {"method": "r²SCAN", "program": "dft", "energy_above_hull_meV_per_atom": 6, "magnetic_order": "none"}, "notes_on_the_results": {"notes": ["On their own k-mesh, these sums have 0.76 states per eV and atom at the Fermi level.", "The resistivity times λ is 18.5 × 10⁻¹⁶ Ω m² in the ab plane and 20.6 along c, with a harmonic mean of 19.2."]}, "run_times": {"this_property": ["r²SCAN single point with band energies, 2 runs (8 atoms, 256 k-points): 11 s (bands at 58 k-points) and 14 s (bands at 144 k-points) on 4 vCPUs (AMD EPYC).", "r²SCAN single point with band energies (8 atoms, 256 k-points, bands at 320 k-points): 12 s on 16 vCPUs (AMD EPYC).", "BoltzTraP2, band interpolation and Boltzmann transport, 2 runs (8 atoms, 5 bands): 3 s (58 irreducible k-points) and 4 s (144 irreducible k-points) on 4 vCPUs (AMD EPYC).", "Together these used 5.3 vCPU-minutes."]}}